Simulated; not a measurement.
{"formula": "AgTa2F12", "space_group": "P-1", "property": "dielectric response", "method": {"name": "r²SCAN+rVV10 finite displacements for the vibrations and the Born charges, by forces and Berry phases, and HSE06 perturbation theory for the electronic permittivity, at 0 K, in its magnetic order", "program": "dft", "known_error": "In our tests of this method on magnetic insulators in which HSE06 gave a value, most of them with a U, the electronic permittivity was typically 5% from the measured one (12 crystals, whose mean errors reached 10%), and the static one typically 7% (15, many measured at room temperature, whose mean errors reached 21%), but no tested crystal was made of layers or chains or had a moment on a 4d or 5d metal."}, "notes": ["Perturbation theory here doesn't take r²SCAN with spin, so the electronic permittivity is HSE06's, on the same structure.", "The indices and the reflectance, at normal incidence, hold well below the gap and above the vibrations, and the polarisability is by Clausius and Mossotti's relation. A single permittivity is a mean over directions, and the single index and the reflectance follow from the mean electronic permittivity. The principal indices are listed lowest first, and the birefringence is their spread.", "Tensors have x along a and y in the plane of a and b, and a Born tensor is that of the atom at its site's listed position, with a row for each direction of the field. An element's sites are numbered in the structure's order.", "The listed frequencies are harmonic, at Γ and transverse, with each degenerate set given once. Stability away from Γ wasn't calculated.", "The values leave out spin–orbit coupling.", "The remaining notes are on the crystal's structure and ground state.", "Without a U, the gap in r²SCAN+rVV10 of a compound with moments on an open d shell can be several times too narrow.", "r²SCAN+rVV10 can choose the wrong magnetic order, or give one to a crystal that really has none."], "caution": "Some of these results are doubtful; see the notes after them.", "structure": {"cell": {"a": 4.975, "b": 5.417, "c": 8.782, "alpha": 76.56, "beta": 88.6, "gamma": 65.64}, "sites": [["Ag", "1a", 0, 0, 0], ["Ta", "2i", 0.2335, 0.5262, 0.7218], ["F", "2i", 0.1669, 0.2461, 0.2743], ["F", "2i", 0.1995, 0.2797, 0.9253], ["F", "2i", 0.1799, 0.2804, 0.6237], ["F", "2i", 0.2893, 0.7417, 0.8663], ["F", "2i", 0.2972, 0.7504, 0.545], ["F", "2i", 0.3525, 0.6907, 0.2242]], "relaxed_in": "r²SCAN+rVV10", "starting_structure": "a measured one from the Crystallography Open Database"}, "values": {"static_permittivity": 5.88, "electronic_permittivity": 2.36, "ionic_permittivity": 3.52, "refractive_index": 1.54, "principal_refractive_indices": [1.483, 1.56, 1.568], "birefringence": 0.084, "reflectance_below_the_gap": 0.045, "electronic_polarisability_Å3_per_formula_unit": 15.6, "static_permittivity_tensor": [[5.41, 0.9, -0.52], [0.9, 6.34, 0.24], [-0.52, 0.24, 5.9]], "electronic_permittivity_tensor": [[2.34, 0.04, -0.11], [0.04, 2.44, 0.05], [-0.11, 0.05, 2.32]], "born_charges_e": [{"site": "Ag", "mean": 2.36, "tensor": [[2.19, 0.18, -0.07], [0.11, 2.81, 0.05], [-0.55, 0.06, 2.08]]}, {"site": "Ta", "mean": 5.39, "tensor": [[5.25, 0, -0.66], [0.34, 5.39, 0.02], [0.2, 0.18, 5.53]]}, {"site": "F1", "mean": -0.98, "tensor": [[-1.31, 0.56, 0.08], [0.54, -1.04, -0.09], [-0.08, 0.02, -0.58]]}, {"site": "F2", "mean": -1.21, "tensor": [[-1.14, -0.58, 0.79], [-0.58, -1.05, 0.81], [0.54, 0.56, -1.44]]}, {"site": "F3", "mean": -0.97, "tensor": [[-0.77, -0.41, -0.18], [-0.48, -1.21, -0.39], [-0.35, -0.53, -0.93]]}, {"site": "F4", "mean": -1.22, "tensor": [[-0.66, -0.15, -0.13], [-0.28, -1.77, -1.03], [-0.21, -0.86, -1.23]]}, {"site": "F5", "mean": -1.01, "tensor": [[-0.78, -0.21, 0.55], [-0.21, -0.7, 0.33], [0.51, 0.39, -1.54]]}, {"site": "F6", "mean": -1.18, "tensor": [[-1.69, 0.7, -0.42], [0.6, -1.01, 0.33], [-0.33, 0.2, -0.84]]}], "infrared_active_frequencies_cm-1": [74, 80, 103, 106, 133, 144, 160, 169, 188, 198, 227, 246, 272, 322, 350, 463, 505, 581, 656, 676, 724], "permittivity_that_each_adds": [0.13, 0.13, 0.09, 0.23, 0.14, 0.2, 0.41, 0.12, 0.45, 0.47, 0.03, 0.06, 0.02, 0.06, 0.05, 0.32, 0.26, 0.21, 0.07, 0.07, 0.01], "other_optical_frequencies_cm-1": [50, 58, 72, 99, 110, 131, 151, 158, 184, 201, 240, 247, 282, 300, 323, 396, 524, 612, 663, 674, 730], "highest_polar_longitudinal_frequency_cm-1": 740}, "ground_state": {"method": "r²SCAN+rVV10", "program": "dft", "energy_above_hull_meV_per_atom": 0, "magnetic_order": "ferromagnetic", "kind_of_order_is_decided_in_this_method": false}, "notes_on_the_results": {"notes": ["Light that passes straight through the layers has indices of 1.522 and 1.567, which differ by 0.045.", "For a field straight across the layers the static permittivity is 5.90. Of the 3.52 that the ions add to the mean permittivity, 0.47 comes from the vibration at 198 cm⁻¹ (kinetic energy 67% F and 26% Ta), 0.45 from that at 188 cm⁻¹ (75% F and 24% Ta) and 0.41 from that at 160 cm⁻¹ (71% F, 16% Ag and 13% Ta). The lowest vibration that adds 0.1 or more is at 74 cm⁻¹ (78% F and 20% Ag), and adds 0.13. The polar vibrations' mean frequency, weighted by what each adds and taken over inverse squares, is 158 cm⁻¹.", "The lowest optical vibration's kinetic energy is 53% Ta and 47% F, and the highest one's 95% F.", "Where the gap without exact exchange is narrow or closed, as it is here, HSE06's electronic permittivity can be far off.", "The structure's symmetry forbids piezoelectricity.", "For comparison, the crystal was relaxed again and calculated wholly in PBEsol, with a U of 5 eV on Ag, without dispersion forces. Its volume there is 17.5% larger. That gives a mean electronic permittivity of 2.38 and a static one of 5.09, with the lowest vibration at 37 cm⁻¹. That relaxation, and any run in PBEsol with phonons or Berry phases, count in this record's times, but not in its values.", "The remaining notes are on the crystal's structure and ground state.", "Its volume ends 6% smaller than in the measured structure from which it began. The calculation leaves out thermal and zero-point expansion.", "The magnetic order is undecided, since the lowest states are too close to rank with confidence."]}, "run_times": {"this_property": ["r²SCAN+rVV10 finite-difference Γ-point phonons with their ground state (15 atoms, 120 k-points, spin-polarised): 27 min on 16 vCPUs (AMD EPYC).", "r²SCAN+rVV10 single point with Berry-phase polarisation, 46 runs (15 atoms, 280 k-points, spin-polarised): 83 s to 2.9 min each on 16 vCPUs (AMD EPYC), summing to 96 min.", "HSE06 single point (15 atoms, 48 k-points, spin-polarised): 42 s on 16 vCPUs (AMD EPYC).", "HSE06 DFPT permittivity and Born charges with their ground state (15 atoms, 48 k-points, spin-polarised): 15 min on 32 vCPUs (AMD EPYC).", "PBEsol+U single point, 4 runs (15 atoms, spin-polarised): from 8 s (24 k-points, light settings) to 14 s (48 k-points) on 4 vCPUs (AMD EPYC), summing to 41 s.", "PBEsol+U search for the lowest filling of the orbitals, 2 runs (15 atoms, spin-polarised, light settings): 7 s (12 k-points) and 13 s (18 k-points) on 4 vCPUs (AMD EPYC).", "PBEsol+U relaxation, 3 runs (15 atoms, spin-polarised): from 15 s (48 k-points, 2 steps) to 47 s (168 k-points, 2 steps) on 16 vCPUs (AMD EPYC), summing to 83 s.", "PBEsol+U single point with band energies, 2 runs (15 atoms, 168 k-points, spin-polarised): 24 s (bands at 67 k-points) and 34 s (bands at 145 k-points) on 16 vCPUs (AMD EPYC).", "PBEsol+U DFPT Γ-point phonons, permittivity and Born charges with their ground state (15 atoms, 75 k-points, 144-point k-mesh for the field's response in a reduced basis, spin-polarised): 19 min on 16 vCPUs (AMD EPYC).", "Together these used 46 vCPU-hours."]}}